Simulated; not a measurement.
{"formula": "BeMnPaO5", "space_group": "C2/c", "property": "orbital make-up of the electronic states", "method": {"name": "r²SCAN+U (U = 1.7 eV on Mn), with Löwdin's projections of the states", "program": "our DFT code", "known_error": "In our tests on eleven compounds of Cr to Ni, VASP's U, which acts on other orbitals than our DFT code's, gave the d states 1 to 9 points more of the valence edge, in one made the lowest empty state another band's, and moved the d states' centre up by up to 0.4 eV and the anion's p down by up to 0.6 in the five where those were compared, while another choice of orbitals often changes a share by 10 to 60% of itself."}, "notes": ["Our DFT code projects the states on free atoms' orbitals, made orthogonal by Löwdin's method, and our own script averages over energy, so counts and shares are approximate.", "A shell's centre is the mean energy of the middle 80% of its filled states, over all its element's atoms, and its marks are the means around their 10% and 90% points. Its count includes its share of the bonds, so a formally empty shell has one too.", "What a shell has below the lowest energy that is counted, as in the 2s bands of N, O and F, is left out, so its count can be short.", "Energies are from the valence-band top, and states are counted down to −12 eV. A shell may have gaps between its marks, so its centre is a mean and needn't be a level. Weight in a distant band can pull a mark far out, and the centre too.", "The U lowers the filled states of the shell that it acts on and raises the empty ones, so these figures depend on its size.", "In reality the 5f states of Pa are much changed by spin–orbit coupling and by correlation, which are left out, so their figures are only a rough guide.", "The shares of the highest filled and the lowest empty state are means over any states that are degenerate with them. Those within 0.3 eV can differ, since a flatter band nearby can outweigh that state.", "The rest of the states lies in shells that aren't named, such as most elements' outer s, or in no orbital, as between the atoms. Most metals' empty p shells aren't projected on, so their neighbours' counts and shares take in part of that weight.", "The d shell of Pa is wide enough to take in part of the neighbours' states, so its weight in the filled states can be too high.", "The remaining notes are on the crystal's structure and ground state.", "Few compounds of Pa have been made, so a missing competing phase is likelier than usual.", "In our tests on oxides, the gap in r²SCAN with a U missed measured ones by 0.5 eV on average, and was about as often too wide as too narrow.", "r²SCAN+U can choose the wrong magnetic order, or give one to a crystal that really has none."], "caution": "The crystal's structure or ground state is in some doubt; see the notes after the results.", "structure": {"cell": {"a": 6.473, "b": 8.648, "c": 6.391, "beta": 99.28}, "sites": [["Be", "4e", 0, 0.2738, 0.25], ["Mn", "4a", 0, 0, 0], ["Pa", "4e", 0, 0.619, 0.25], ["O", "4e", 0, 0.8795, 0.25], ["O", "8f", 0.1602, 0.1566, 0.1563], ["O", "8f", 0.1055, 0.3918, 0.4352]], "relaxed_in": "r²SCAN+U (U = 1.7 eV on Mn)", "starting_structure": "a calculated one from the Alexandria database"}, "values": {"filled_shells": {"Mn 3d": {"electrons_per_atom": 4.9, "centre_eV": -3.23, "lower_mark_eV": -5.2, "upper_mark_eV": -0.9}, "Pa 6d": {"electrons_per_atom": 1.5, "centre_eV": -3.67, "lower_mark_eV": -5.2, "upper_mark_eV": -1.5}, "Pa 5f": {"electrons_per_atom": 1.4, "centre_eV": -2.04, "lower_mark_eV": -4.1, "upper_mark_eV": -0.7}, "O 2p": {"electrons_per_atom": 4.8, "centre_eV": -2.51, "lower_mark_eV": -4.8, "upper_mark_eV": -0.6}}, "shares_within_0.3_eV_of_the_valence_band_top_percent": {"O 2p": 78, "Mn 3d": 15, "Pa 5f": 3, "Pa 6d": 1, "the rest": 3}, "shares_within_0.3_eV_of_the_conduction_band_bottom_percent": {"Mn 3d": 42, "Pa 5f": 25, "O 2p": 24, "Pa 6d": 2, "the rest": 7}, "shares_of_the_highest_filled_state_percent": {"O 2p": 77, "Mn 3d": 18, "Pa 5f": 2, "Pa 6d": 1, "the rest": 2}, "shares_of_the_lowest_empty_state_percent": {"Mn 3d": 42, "Pa 5f": 31, "O 2p": 19, "Pa 6d": 1, "the rest": 7}, "other_spins_edge_below_the_valence_band_top_eV": 0.19, "other_spins_edge_above_the_conduction_band_bottom_eV": 0.71, "top_and_bottom_have_opposite_spins": false}, "ground_state": {"method": "r²SCAN+U", "program": "our DFT code", "energy_above_hull_meV_per_atom": 75, "magnetic_order": "ferromagnetic", "kind_of_order_is_decided_in_this_method": false}, "notes_on_the_results": {"notes": ["The remaining notes are on the crystal's structure and ground state.", "The crystal's relaxation moved far from the starting structure.", "The magnetic order is undecided, since the lowest states are too close to rank with confidence.", "The gap depends on the order: in r²SCAN+U and on the same k-points, another state, with opposed spins and no net moment, has a gap that is 0.17 eV wider.", "The electrons with a U may settle in several states, and this is the lowest that a search found in this cell."]}, "run_times": {"this_property": ["Our DFT code, r²SCAN+U single point with density of states (16 atoms, 100 k-points, 1,089-point k-mesh for the density of states, spin-polarised): 91 s on 16 vCPUs (Intel Xeon)."]}}